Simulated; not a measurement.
{"formula": "FePSe", "space_group": "P2_1/c", "property": "infrared spectrum", "method": {"name": "r²SCAN, from the harmonic vibrations at Γ and the Born charges", "program": "dft", "known_error": "In our tests of r²SCAN on 200 measured infrared and Raman lines of 41 crystals, half of the frequencies were within 1.6% and nine in ten within 7%, soft ones worst, but no intensity was compared with a measurement."}, "notes": ["By symmetry, the optical modes are 9Ag + 9Bg, seen in Raman spectra alone; and 8Au + 7Bu, seen in infrared spectra alone.", "Only a few kinds of bond are examined in naming a mode's motion, so it may also stretch others.", "The lines are at their harmonic, transverse frequencies. Stability away from Γ wasn't calculated. Intensities are areas, averaged over directions and for a mole of the formula as it's written. A relative one has the largest as 100, and is null where symmetry forbids the line. Brackets give the direction of the field that is absorbed. Only the main shares of the kinetic energy are given."], "caution": "Some of these results are doubtful; see the notes after them.", "values": {"infrared_active_lines": 15, "strongest_line_cm-1": null}, "structure": {"cell": {"a": 5.71, "b": 5.684, "c": 5.768, "beta": 112.29}, "sites": [["Fe", "4e", 0.2356, 0.0077, 0.2131], ["P", "4e", 0.3578, 0.1329, 0.6202], ["Se", "4e", 0.1619, 0.6273, 0.3163]], "relaxed_in": "r²SCAN", "starting_structure": "a calculated one from the Materials Project"}, "ground_state": {"method": "r²SCAN", "program": "dft", "energy_above_hull_meV_per_atom": 124, "magnetic_order": "none"}, "notes_on_the_results": {"notes": ["In r²SCAN the gap is only 0.29 eV, under the 0.3 eV that we ask of an infrared spectrum. So the spectrum's numbers are only as calculated, and none but the number of lines counts as a value.", "The second strongest line, at 348 cm⁻¹, is 99% as strong as the strongest, so a small error could make them change places.", "The Born charges, as means over directions and each element's atoms, are −5.74 for Fe, 3.40 for P and 2.34 for Se. A line's dipole needn't follow from the mean Born charges, since their principal values run from 1.79 to 2.89 for Se.", "The remaining notes are on the crystal's structure and ground state.", "Another structure of this formula, one from OQMD in space group P2_1/c too but with its atoms arranged differently, lies 121 meV per atom below the crystal.", "In the search of magnetic orders, one start lost its moments as it relaxed, and ended about 121 meV per atom below the ground state that is given, in another structure. So the crystal has a lower form.", "In r²SCAN, a gap as narrow as this crystal's is often half the real one, or less."]}, "run_times": {"this_property": ["r²SCAN DFPT Γ-point phonons, permittivity and Born charges with their ground state (12 atoms, 252 k-points, further k-points of its own for the field's response): 86 s on 16 vCPUs (AMD EPYC)."]}}